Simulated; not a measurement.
{"formula": "Be2Sn2AsP3", "space_group": "C2", "property": "refractive index and optical absorption", "method": {"name": "r²SCAN by independent particles, moved to HSE06's gap, without excitons, local fields, phonons or spin–orbit coupling", "program": "dft", "known_error": "In our tests on 54 crystals with direct gaps over 1.2 eV, it missed the refractive index measured below the gap by 3% on average, while Abbe numbers were about a quarter too high, and absorption near the edge was often only half the measured."}, "notes": ["The onsets share the error of HSE06's gap. In our tests on 150 semiconductors to which it gave 1 to 4 eV, HSE06 missed the measured gap by 0.3 eV on average, and was up to about 1 eV too narrow in ionic ones.", "Coordinates of k are in the reciprocal axes of the conventional cell."], "caution": "Some of these results are doubtful; see the notes after them.", "values": {"refractive_index_at_long_wavelengths": 3.14, "electronic_permittivity": 9.87, "refractive_index_at_589_nm": 3.57, "refractive_index_at_589_nm_by_polarisation": {"at 13° from a": 3.43, "along b": 3.63, "at 13° from c": 3.66}, "birefringence_at_long_wavelengths": 0.138, "birefringence_at_589_nm": 0.234, "abbe_number": null, "onset_of_direct_absorption_at_1_per_μm_eV": 2.35, "onset_above_band_gap_eV": 0.88, "onset_of_direct_absorption_at_10_per_μm_eV": 2.73, "direct_absorption_at_589_nm_per_μm": 0.068, "efficiency_of_an_ideal_solar_cell_0.5_μm_thick_by_direct_absorption_percent": 9.5}, "structure": {"cell": {"a": 12.241, "b": 5.459, "c": 5.458, "beta": 116.31}, "sites": [["Be", "4c", 0.1285, 0, 0.3872], ["Sn", "4c", 0.1259, 0.5118, 0.872], ["As", "2a", 0, 0.2, 0], ["P", "2b", 0, 0.808, 0.5], ["P", "4c", 0.2499, 0.2561, 0.7005]], "relaxed_in": "r²SCAN", "starting_structure": "a calculated one from the Open Quantum Materials Database"}, "ground_state": {"method": "r²SCAN", "program": "dft", "energy_above_hull_meV_per_atom": 6, "magnetic_order": "none"}, "notes_on_the_results": {"notes": ["Every transition is moved up by 0.36 eV, which makes the least direct gap 1.61 eV, as in HSE06. The band gap in HSE06 is 1.48 eV, and without phonons nothing is absorbed between the two.", "The transition across r²SCAN's least direct gap, at a point near k = (0.12, 0, −0.01), is forbidden or nearly so: its Kane energy 2|p|²/m is under 0.01 eV. The first transition at that point whose mean Kane energy is 1 eV or more lies 0.73 eV higher.", "Direct absorption that is under 1 per μm, but can still matter in a thick piece, begins at the least direct gap of 1.61 eV.", "Some polarisation reaches 1 per μm at 2.28 eV, and at 2.49 eV all of them do, a spread of 0.21 eV.", "Up to 9 eV, the mean ε₂, smoothed, has a peak of 23 at 4.8 eV.", "Light of 589 nm lies above the direct gap, so the index there is the real part of a complex one, which we haven't tested and which can change fast with the wavelength. The mean index rises by 0.5292 from 656 to 486 nm, for an Abbe number of 4.9, which doesn't count, since the crystal absorbs at or near those wavelengths.", "Sunlight (AM1.5G) offers 29.9 mA/cm² above the band gap of 1.48 eV, of which a film 500 nm thick on a mirror, with no reflection at its front, absorbs 9.0. With only the radiative loss of a perfect absorber with that gap, a film's efficiency would be 9.5%.", "The remaining notes are on the crystal's structure and ground state.", "At its size, the gap in r²SCAN is typically 20 to 40% too narrow, by our tests, and can be under half the real one."]}, "run_times": {"this_property": ["HSE06 single point with band energies (8 atoms, 5×5×5 k-mesh, bands at 4 k-points): 2.3 min on 16 vCPUs (Intel Xeon).", "r²SCAN single point with independent-particle optics, 2 runs (8 atoms, 96 k-points): 9 s (1 k-point for the optics, 12 empty bands) and 3.6 min (32 empty bands) on 4 vCPUs.", "Together these used 52 vCPU-minutes."]}}